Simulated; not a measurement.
{"formula": "Li4P2S6", "space_group": "P-3m1", "property": "point defect", "of": {"defect": "As on S's site", "site": ["S", "6i", 0.2253, 0.7747, 0.2392]}, "method": {"name": "r²SCAN supercell at one k-point, searched from several starting structures in PBEsol, corrected for its size, and set against HSE06's band edges", "program": "VASP 6.6.1, with our DFT code for the band edges and the permittivity, and pydefect 0.10.1 for the correction", "known_error": "Twenty-four acceptors' levels were 0.26 eV from measured ones on average, and mostly too deep; formation energies were 0.5 eV off for Schottky and Frenkel pairs, nearly all in halides, and a like calculation of neutral oxygen vacancies was 0.8 eV off."}, "notes": ["The remaining notes are on the crystal's structure and ground state.", "The gap in r²SCAN is typically 20 to 30% too narrow, by our tests."], "caution": "Some of these results are doubtful; see the notes after them.", "structure": {"cell": {"a": 10.541, "c": 6.608}, "sites": [["Li", "6g", 0.3331, 0, 0], ["Li", "6h", 0.3335, 0, 0.5], ["P", "2c", 0, 0, 0.3302], ["P", "2d", "1/3", "2/3", 0.1654], ["P", "2d", "1/3", "2/3", 0.8239], ["S", "6i", 0.1082, 0.8918, 0.7412], ["S", "6i", 0.2253, 0.7747, 0.2392], ["S", "6i", 0.4416, 0.5584, 0.7534]], "relaxed_in": "r²SCAN", "starting_structure": "a calculated one from the Materials Cloud three-dimensional crystals database, as copied in the data set Massive Atomic Diversity"}, "values": {"host_band_gap_eV": 3.72, "stable_charges": [3, 2, 1, 0, -1], "transition_levels": [{"charges": "+3/+2", "above_valence_band_eV": 0.23, "below_conduction_band_eV": 3.49}, {"charges": "+2/+1", "above_valence_band_eV": 0.48, "below_conduction_band_eV": 3.24}, {"charges": "+1/0", "above_valence_band_eV": 1.28, "below_conduction_band_eV": 2.45}, {"charges": "0/-1", "above_valence_band_eV": 1.8, "below_conduction_band_eV": 1.92}], "formation_energy_with_fermi_level_at_valence_band_top_eV": {"+3": -0.32, "+2": -0.09, "+1": 0.39, "0": 1.66, "-1": 3.47}, "formation_energy_with_fermi_level_in_mid_gap_eV": 1.61, "growth_for_these_energies": {"favours_the_defect": "most", "chemical_potentials_from_elements_at_0_K_eV": {"As": 0.0, "S": -0.81}, "in_equilibrium_with": ["elemental As", "elemental P", "solid Li₂S from the Materials Project"]}, "unpaired_electrons": {"+3": 0, "+2": 1, "+1": 0, "0": 1, "-1": 0}, "capture_of_a_carrier": {"charge_before": 0, "captures": "electron", "zero_phonon_line_eV": 1.92, "relaxation_energy_eV": 0.59, "mean_phonon_energy_meV": 48, "huang_rhys_factor": 12.2, "classical_barrier_to_nonradiative_capture_eV": 0.75, "emission_peak_if_radiative_eV": 1.33, "emission_width_at_300_K_eV": 0.46}}, "ground_state": {"method": "r²SCAN", "program": "our DFT code", "energy_above_hull_meV_per_atom": 0, "magnetic_order": "none"}, "notes_on_the_results": {"notes": ["Charges from +3 to −1 were calculated, in a supercell of 72 atoms whose images lie 10.5 Å apart. There, at one mean-value k-point, away from Γ, VASP relaxed 19 defect structures with PBEsol, and then, with r²SCAN, the best at each charge that the defect held. A relaxation stops, often at its first step in the second functional, once it is predicted to gain under 4 meV more in the first or 8 meV in the second, and that gain is counted. One that runs out of steps may have up to 50 meV left. The size correction (after Kumagai and Oba) uses a static permittivity of 9.2 to 11.3 by axis. Of three sites it is on the one that is lowest at a charge of −1, by 0.01 and 0.01 eV in PBEsol. Its other charges were started only there, and on another site its levels may differ.", "Aligned by the mean electrostatic potential, HSE06's valence-band top lies 0.45 eV below r²SCAN's, and its conduction-band bottom 0.19 eV above r²SCAN's, whose gap is 3.08 eV with the supercell's settings. Unless it is said below, a deep level stays put while those edges move, so its depth changes by that edge's shift.", "At a charge of −1, it has 1 P at 2.15 Å and 4 Li at 2.59 Å, where S had 1 P at 2.03 Å and 4 Li at 2.59 to 2.68 Å. At a charge of 0, with one unpaired electron and 63% of the atoms' spin on one As, it has 1 P at 2.23 Å and 1 Li at 2.66 Å, where S had 1 P at 2.03 Å and 1 Li at 2.59 Å. At a charge of +1, it has 1 S at 2.25 Å, 1 P at 2.32 Å and 2 Li at 2.68 Å, where S had 1 P at 2.03 Å and 2 Li at 2.68 Å, and lies 0.9 Å off the site, and one S atom has moved 0.9 Å towards the defect's site. At a charge of +2, with one unpaired electron and 57% of the atoms' spin on one As, it has 1 S at 2.27 Å and 1 P at 2.35 Å, where S had 1 P at 2.03 Å, and lies 0.9 Å off the site, and one S atom has moved 0.9 Å towards the defect's site. At a charge of +3, it has 2 S at 2.32 Å and 1 P at 2.44 Å, where S had 1 P at 2.03 Å, and lies 1.2 Å off the site, and 2 S atoms have moved 0.6 to 0.7 Å towards the defect's site.", "At a charge of 0 the defect can capture an electron from the conduction-band bottom, which frees 1.92 eV. The atoms then move, by 1.6 amu^½ Å in mass-weighted distance, and give 0.59 eV to phonons, so the emission peaks at 1.33 eV. Of that relaxation, 0.20 eV is the correction for the cell's size, mostly for the ions' polarisation beyond it. The motion and its forces are only those within the cell. By the forces that set off that motion, the phonons' mean energy is 48 meV, and so the Huang–Rhys factor is 12. That makes the band 0.40 eV wide at half its height in the cold, and 0.46 eV at 300 K. The two states' parabolas cross 0.75 eV up, which is the classical barrier to capture without light. Any error in HSE06's gap passes into these energies. Stiff modes rule the phonons' mean energy, so the Huang–Rhys factor is a lower bound. The electron is taken from its band's edge, though by this method it first traps itself in this crystal, by 0.68 eV, which would lower the zero-phonon line by as much. In our tests in GaN, this method's emission peaks were 0.15 to 0.9 eV too low.", "That near the valence-band top, and at so high a charge, (+3/+2) may not lie in the gap at all, given the error of the correction for the cell's size.", "With the Fermi level less than 0.11 eV above the valence-band top, or less than 0.25 eV below the conduction-band bottom, its energy is below zero, so it would form until it had pushed the Fermi level back.", "The level (+3/+2) lies inside r²SCAN's own valence band, and would leave the gap if it moved with that edge to HSE06's. Only the nearest neighbours are listed, so longer bonds may be left out. HSE06 often makes so wide a gap too narrow, by a few tenths of an eV or, in the widest, by over 2 eV, so levels may lie further from one edge or both than is given, and one just inside the true gap may be missed. The edges' error also passes into the formation energies of charged states, and of those with a shallow or localised carrier.", "The remaining notes are on the crystal's structure and ground state.", "Learned potentials relaxed some other structures of this formula and put them higher, and DFT didn't calculate them, so one may still be lower."]}, "run_times": {"this_property": ["Our DFT code, r²SCAN single point (36 atoms, 18 k-points): 13 s on 4 vCPUs (Intel Xeon).", "Our DFT code, HSE06 single point with band energies (36 atoms, 9 k-points, bands at 2 k-points): 2.0 min on 16 vCPUs (Intel Xeon).", "Our DFT code, r²SCAN single point with band energies (36 atoms, 36 k-points, bands at 4 k-points): 13 s on 16 vCPUs (AMD EPYC).", "Our DFT code, r²SCAN DFPT Γ-point phonons, permittivity and Born charges with their ground state (36 atoms, 18 k-points, further k-points of its own for the field's response): 63 s on 16 vCPUs (Intel Xeon).", "pydefect, finite-size charge corrections, 22 runs: 1 to 3 s each on 4 vCPUs (AMD EPYC), summing to 49 s.", "Its runs, timed or not, include those on the perfect crystal, and any on an element, but not those behind its hull of competing phases."]}}